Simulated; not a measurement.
{"formula": "TlV3O6(SeO3)2", "space_group": "P6_3", "property": "band gap", "method": {"name": "HSE06, without phonons or spin–orbit coupling, but for the values that name the coupling", "program": "dft", "known_error": "In our tests on 25 oxides of early transition metals to which it gave 2 to 4 eV, HSE06 missed the measured gap, mostly an edge of absorption, by 0.4 eV on average, and was usually too wide."}, "notes": ["The change that spin–orbit coupling makes to the gap is from HSE06 made self-consistent with it."], "caution": "The crystal's structure or ground state is in some doubt; see the notes after the results.", "values": {"band_gap_eV": 3.99, "gap_type": "indirect", "valence_top_at": "K", "conduction_bottom_at": "Γ", "least_direct_gap_eV": 4.05, "least_direct_gap_at": "M", "band_gap_with_spin_orbit_eV": 3.97, "least_direct_gap_with_spin_orbit_eV": 4.05}, "structure": {"cell": {"a": 7.096, "c": 11.607}, "sites": [["Tl", "2b", "1/3", "2/3", -0.0379], ["V", "6c", 0.1233, 0.334, 0.3203], ["Se", "2a", 0, 0, 0.1013], ["Se", "2b", "1/3", "2/3", 0.5438], ["O", "6c", 0.0801, 0.5383, 0.2956], ["O", "6c", 0.1174, 0.8662, 0.1653], ["O", "6c", 0.1224, 0.8699, 0.8529], ["O", "6c", 0.1983, 0.7825, 0.4813]], "relaxed_in": "r²SCAN", "starting_structure": "a measured one from the Crystallography Open Database"}, "ground_state": {"method": "r²SCAN", "program": "dft", "energy_above_hull_meV_per_atom": 0, "band_gap_eV": 2.84, "band_gap_with_spin_orbit_eV": 2.82, "magnetic_order": "none"}, "notes_on_the_results": {"notes": ["The remaining notes are on the crystal's structure and ground state.", "The crystal's relaxation moved far from the starting structure."]}, "run_times": {"this_property": ["HSE06 single point with band energies, 2 runs (36 atoms, bands at 2 k-points): 64 s (18 k-points) and 90 s (32 k-points) on 16 vCPUs (AMD EPYC).", "HSE06+SOC single point with band energies (36 atoms, 18 k-points, bands at 2 k-points): 5.8 min on 32 vCPUs (AMD EPYC).", "Together these used 3.8 vCPU-hours."]}}